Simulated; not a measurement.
{"step": "SiH2OC(CH3)(CHC(CH3)(O))* → SiHOC(CH3)(CHC(CH3)(O))* + H*", "face": "CoSi₂(111)", "about": "Part of a network of reactions for the thermal atomic layer deposition of CoSi2 on itself. The slab was cut from the crystal at rev-vdW-DF2's lattice (a = 5.349 Å), and is 10.7 Å thick, with its lowest 50% of atoms held and Si outermost. In rev-vdW-DF2 it had the lowest surface energy of 18 endings of 9 low-index faces that aren't polar, each in its smallest cell, at chemical potentials midway between those of the film's equilibria with its two neighbouring solids. In rev-vdW-DF2's tests of this slab with Cl, CO and an adatom, a finer k-mesh than the energies' moved an energy of adsorption by up to 0.02 eV (1.6%), a wider cell (where the site was the same) by 0.01 eV (1.2%), and more held layers by 0.09 eV (7.5%), where the percentages are of those energies' mean size.", "method": "Plane-wave PAW DFT in our DFT code. rev-vdW-DF2 made the structures and vibrations, from starts that learned potentials proposed, and r²SCAN+rVV10, optB88-vdW and RPBE are single points on those structures. optB88-vdW is close kin to rev-vdW-DF2, so their agreement shows little, and RPBE has no dispersion, so it binds large fragments too weakly. A star marks what is adsorbed. Each fragment is alone in its cell on a clean face, where a film that grows is crowded and rough. Energies are electronic, with no zero-point energy unless they say so. The slab is Co36Si72, with its lowest 54 atoms held, in a cell of 1.12 nm² by 27.5 Å, with a dipole correction. Its k-mesh is 2×2 shifted for structures and 3×3 shifted for energies, which are extrapolated from a Gaussian smearing of 0.2 eV. Each energy had a search for lower electronic states. rev-vdW-DF2's also tested for a magnet, and the other methods have spin only where it found one. Wavenumbers are with the slab held still, so by the reduced mass the stretch of a bond to one of its atoms is too low, by up to about half where that atom is much the lighter. Reactants and products are each at their lowest found, and apart, from runs that aren't among those timed here. Atoms count as bonded within 1.22 times the sum of their covalent radii plus 0.1 Å, and hollows of different stacking aren't told apart.", "search": "The learned potential PET-MAD began 18 scans and 40 guesses with the bonds half made, and refined the lowest, which it also tried at 24 other places. Another learned potential climbed from 32 copies of the lowest tops. DFT tried 4 of the lowest paths, and a lower one may exist. Moves between sites and conformers are taken to be faster than the step. One calculator jumped between all these structures, which is the likely cause of any warning on its trajectory's energy.", "known_errors": ["Against 15 barriers of small molecules on Ru, Rh, Ir and NiAl, derived from measurements (three are those of functionals that match molecular beams, one of them RPBE), the mean absolute error was 0.41 eV (46% of the mean size) in rev-vdW-DF2, 0.50 (55%) in r²SCAN+rVV10, 0.35 (39%) in optB88-vdW and 0.16 (18%) in RPBE. On average rev-vdW-DF2 put the 7 from the gas 0.56 eV (77%) too low, the 5 splittings on the surface 0.29 eV (31%) too low and the 3 recombinations 0.28 eV (22%) too high. In rev-vdW-DF2, 29 differences between them of over 0.2 eV (0.87 on average) were 58% off, and 86% had the right sign. So rev-vdW-DF2 missed our pass mark (0.2 eV and 25%, with differences under 50% off and 85% right in sign). RPBE met it. Trends between faces are barely tested. No measured case had a halogen, a precursor or a large ligand, or was on Mo or a silicide.", "A random 162 steps were searched again on PET-MAD alone, about three times as hard and from another seed. In rev-vdW-DF2 its top was over 0.1 eV lower (about 14% of a typical barrier) in 24, and that much higher in 11. Only 10 of the lower ones were converged saddles that lead to the products, and those were at most 0.5 eV lower.", "As a test of the program alone, VASP made r²SCAN+rVV10 single points on the same structures for 1099 steps of smaller fragments without spin. Its barriers differed from our DFT code's by a mean 0.004 eV (0.6% of their mean size), and by at most 0.03."], "outcome": "On the lowest proposed path DFT found no saddle, and its start relaxed straight to the products. The top is no stationary point: DFT relaxed it with its reacting coordinates held where PET-MAD's path was highest, and with springs on any other bond within the adsorbate that was about to part.", "top_above_the_reactants_eV": {"rev-vdW-DF2": 0.06, "r²SCAN+rVV10": 0.2, "optB88-vdW": -0.07, "RPBE": -0.07, "range": "0.27 eV, of values near zero (0.27 eV without RPBE)"}, "reaction_energy_eV": {"rev-vdW-DF2": -0.35, "r²SCAN+rVV10": -0.41, "optB88-vdW": -0.32, "RPBE": -0.36, "range": "0.09 eV, 25% of their mean size (0.09 eV without RPBE)", "signs": "agree"}, "rates": {"about": "By transition-state theory, at kT/h over the highest in free energy of the top and the two sides, with no tunnelling, diffusion or count of equivalent paths. Where two fragments meet, a constant is per site, and is to be multiplied by both coverages. The adsorbate's atoms vibrate harmonically on a rigid slab, with imaginary modes and those under 50 cm⁻¹ raised to that, which understates the entropy of what is loosely bound.", "°C": [200, 300, 400], "forward": {"rev-vdW-DF2_zero_point_change_to_the_top_eV": -0.01, "rev-vdW-DF2_prefactor_over_the_top_at_300_°C_per_s": "1.1e+13", "log10_rate_constant_per_s": {"rev-vdW-DF2": [12.5, 12.6, 12.7], "r²SCAN+rVV10": [11.0, 11.4, 11.7], "optB88-vdW": [13.0, 13.1, 13.1], "RPBE": [13.0, 13.1, 13.1], "range": [2.0, 1.7, 1.4], "range_without_RPBE": [2.0, 1.7, 1.4]}}, "backward": {"rev-vdW-DF2_zero_point_change_to_the_top_eV": 0.0, "rev-vdW-DF2_prefactor_over_the_top_at_300_°C_per_s": "9.4e+12", "log10_rate_constant_per_s": {"rev-vdW-DF2": [8.5, 9.3, 9.9], "r²SCAN+rVV10": [6.4, 7.6, 8.4], "optB88-vdW": [9.4, 10.1, 10.6], "RPBE": [9.0, 9.7, 10.3], "range": [3.0, 2.5, 2.2], "range_without_RPBE": [3.0, 2.5, 2.2]}}}, "in_rev-vdW-DF2": {"apart": {"SiH2OC(CH3)(CHC(CH3)(O))*": "O to 1 Si; C to 1 Co; C to 1 Si; Si to 1 Co and 2 Si; H to 1 Si", "SiHOC(CH3)(CHC(CH3)(O))*": "O to 1 Si; C to 1 Co; C to 1 Si; Si to 1 Co and 2 Si", "H*": "H to 1 Co and 1 Si"}, "along_the_path": {"top": {"eV_against_the_top_on_the_structures_mesh": 0.0, "parting_Si15–H16_Å": 2.2, "bonded": "O to 1 Si; C to 1 Si; Si to 1 Co and 2 Si; H to 1 Si"}, "after": {"eV_against_the_top_on_the_structures_mesh": -0.06, "parting_Si15–H16_Å": 2.71, "bonded": "O to 1 Si; C to 1 Si; Si to 1 Co and 2 Si; H to 1 Si"}}, "at_the_top": {"bonds_to_the_slab_Å": {"O6–Si(s)": [1.7], "C9–Si(s)": [2.03], "Si15–Co(s)": [2.18], "Si15–Si(s)": [2.61, 2.64], "H16–Si(s)": [1.55]}, "own_bonds_Å": {"C1–C5": 1.49, "C5–O6": 1.38, "C5–C7": 1.35, "C7–C9": 1.5, "C9–C10": 1.53, "C9–O14": 1.46, "O14–Si15": 1.65, "Si15–H17": 1.49}, "bader_charge_e": -1.54, "bader_charges_e": {"C1": 0.03, "C5": 0.5, "O6": -1.35, "C7": -0.04, "C9": -0.06, "C10": 0.03, "O14": -1.31, "Si15": 1.77}, "work_function_eV": {"clean": 5.15, "with_it": 4.68}, "d_band_centre_of_the_bonded_atoms_when_clean_eV": -1.26, "largest_move_of_a_slab_atom_Å": 0.2, "wavenumbers_cm-1": "25i 71 100 132 134 169 183 219 230 285 307 314 338 368 386 410 458 486 508 567 609 661 721 771 806 875 928 954 1003 1015 1027 1061 1139 1151 1280 1345 1357 1406 1416 1419 1428 1594 1817 2148 2915 2928 2968 2998 3018 3035 3067", "structure_Å": "C1 0.00 0.00 3.07; H2 0.41 -0.83 3.66; H3 0.75 0.31 2.32; H4 -0.17 0.87 3.73; C5 -1.28 -0.38 2.40; O6 -1.86 0.64 1.69; C7 -1.86 -1.60 2.53; H8 -1.31 -2.34 3.12; C9 -3.22 -2.06 2.09; C10 -4.32 -1.23 2.75; H11 -4.21 -0.17 2.45; H12 -4.22 -1.30 3.84; H13 -5.31 -1.58 2.44; O14 -3.37 -3.42 2.59; Si15 -3.48 -4.73 1.60; H16 -5.59 -5.37 1.61; H17 -3.48 -5.90 2.53; Si(s) -1.65 1.01 0.04; Si(s) -3.46 -2.15 0.08; Co(s) -3.52 -4.42 -0.55; Si(s) -1.54 -5.51 0.03; Si(s) -5.49 -5.50 0.08"}}, "notes": ["In optB88-vdW, RPBE the top lies below the reactants or the products, so the barrier is only the rise to the higher of those."], "run_times": ["a search for a fragment's poses with the learned potential PET-MAD (125 atoms): 1,289 s on 16 vCPUs (Intel Xeon).", "a search for a step's saddles with the learned potential PET-MAD (125 atoms): 2,915 s on 16 vCPUs (AMD EPYC).", "rev-vdW-DF2 search for a saddle and its ends in our DFT code, with the learned potential PET-MAD choosing the steps (125 atoms): 1,807 s on 16 vCPUs (AMD EPYC).", "rev-vdW-DF2 relaxation of a slab in our DFT code (108 atoms): 32 s on 16 vCPUs (AMD EPYC).", "rev-vdW-DF2 single point on a slab in our DFT code, with a search for lower electronic states, 3 runs (108 to 125 atoms): 19 to 426 s each on 16 vCPUs (AMD EPYC).", "r²SCAN+rVV10 single point on a slab in our DFT code, with a search for lower electronic states, 2 runs (108 to 125 atoms): 115 to 252 s each on 16 vCPUs (AMD EPYC).", "optB88-vdW single point on a slab in our DFT code, with a search for lower electronic states, 2 runs (108 to 125 atoms): 45 to 78 s each on 16 vCPUs (AMD EPYC).", "RPBE single point on a slab in our DFT code, with a search for lower electronic states, 2 runs (108 to 125 atoms): 34 to 85 s each on 16 vCPUs (AMD EPYC).", "searches for saddles and their ends with a learned potential, and not DFT (125 atoms): 24 s on one shared H100.", "rev-vdW-DF2 force constants of an adsorbate by finite differences in our DFT code, 3 runs (125 atoms): 614 to 908 s each on 16 vCPUs (AMD EPYC, Intel Xeon)."]}